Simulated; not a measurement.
{"formula": "LaAcNb2O8", "space_group": "I-4", "property": "spin–orbit splittings at the band edges", "method": {"name": "r²SCAN with spin–orbit coupling", "program": "dft", "known_error": "In our tests on 11 semiconductors with no atom heavier than tellurium, r²SCAN's split-off energies were typically 5% under the measured ones (in Carrier and Wei, arXiv:cond-mat/0403409), while its gaps are usually too narrow, and its spin splittings have had only one test against measurement (Sakano et al., arXiv:1205.3005)."}, "notes": ["The bands, and so the gap, were made self-consistent with spin–orbit coupling, with no atom moved.", "Coordinates of k are in the reciprocal axes of the conventional cell.", "The remaining notes are on the crystal's structure and ground state.", "In a wide-gap oxide of Ti, V, Nb, Ta, Mo or W, the gap in r²SCAN is typically 0 to 15% below the measured edge of absorption, by our tests."], "values": {"r²SCAN_gap_without_the_coupling_eV": 4.75, "r²SCAN_gap_with_the_coupling_eV": 4.68, "valence_top_at": "near k = (0.08, 0.57, 0.01)", "conduction_bottom_at": "zone-boundary point k = (0, 0, 1)", "valence_spin_splitting_meV": 100, "conduction_spin_splitting_meV": 0, "conduction_spin_splitting_coefficient_α_eV_Å": "under 0.05"}, "structure": {"cell": {"a": 5.464, "c": 11.836}, "sites": [["La", "2a", 0, 0, 0], ["Ac", "2c", 0, 0.5, 0.25], ["Nb", "2b", 0, 0, 0.5], ["Nb", "2d", 0, 0.5, 0.75], ["O", "8g", 0.1502, 0.2563, 0.836], ["O", "8g", 0.1605, 0.7587, 0.4168]], "relaxed_in": "r²SCAN", "starting_structure": "a calculated one from the Alexandria database"}, "ground_state": {"method": "r²SCAN", "program": "dft", "energy_above_hull_meV_per_atom": 5, "magnetic_order": "none"}, "notes_on_the_results": {"notes": ["Without the coupling, neither edge is a threefold level that lies clear of the other bands, so no split-off energy is given.", "Spins at the valence edge: the band's two branches lie 103 meV apart. The edge is a valley away from the k-points at which time reversal makes them meet, so it has no linear coefficient.", "Spins at the conduction edge: the band's two branches lie within 1 meV of each other. Near the zone-boundary point k = (0, 0, 1) they have no splitting that is linear in k, or one with a coefficient under 0.05 eV Å. The fit gives about 0.010, which is too small to be resolved here."]}, "run_times": {"this_property": ["r²SCAN+SOC single point with band energies (12 atoms, 75 k-points, with a search for the band edges over many further k-points): 2.2 min on 16 vCPUs (Intel Xeon)."]}}